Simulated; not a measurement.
{"formula": "Li2AgNpS4", "space_group": "P2/m", "property": "band gap", "method": {"name": "HSE06, without phonons or spin–orbit coupling", "program": "dft", "known_error": "In our tests HSE06 left no gap in two magnets that are measured to have one of about 1 eV or more."}, "notes": ["The calculation keeps the crystal's symmetry, so it could miss a gap that needs orbitals or charges to order, or atoms to pair.", "The remaining notes are on the crystal's structure and ground state.", "A partly filled 5f shell has several states in r²SCAN, and a calculation can end in one that is up to 0.1 eV per atom above the lowest, with another gap and another ranking of the magnetic orders.", "The ground state's moments on neptunium are the spins alone, without the orbital moments that spin–orbit coupling brings. The real moments on neptunium, and their order, may be quite different, or they may vanish.", "r²SCAN puts the filled 5f levels of neptunium too high and the empty ones too low, which can close a gap, and then makes its magnetic order unreliable.", "r²SCAN can give a metal moments that are too large, or that the real one lacks, and can choose the wrong order."], "caution": "Some of these results are doubtful; see the notes after them.", "values": {"band_gap_eV": 0.0}, "structure": {"cell": {"a": 6.272, "b": 3.935, "c": 6.514, "beta": 107.56}, "sites": [["Li", "1a", 0, 0, 0], ["Li", "1e", 0.5, 0.5, 0], ["Ag", "1f", 0, 0.5, 0.5], ["Np", "1g", 0.5, 0, 0.5], ["S", "2m", 0.2657, 0, 0.7605], ["S", "2n", 0.2523, 0.5, 0.253]], "relaxed_in": "r²SCAN", "starting_structure": "a calculated one from the Alexandria database"}, "ground_state": {"method": "r²SCAN", "program": "dft", "energy_above_hull_meV_per_atom": 64, "band_gap_eV": 0.0, "band_gap_with_spin_orbit_eV": 0.0, "magnetic_order": "ferromagnetic", "kind_of_order_is_decided_in_this_method": false}, "notes_on_the_results": {"notes": ["The valence and conduction bands overlap, by at least 0.22 eV.", "It isn't counted as a half-metal in HSE06: the minority spin has a gap of 2.89 eV, but the Fermi level lies at or beyond its lower edge.", "HSE06's state is the lower of two that were found with the d or f orbitals filled differently, by 9 meV per atom.", "The remaining notes are on the crystal's structure and ground state.", "The magnetic order is undecided, since the lowest states are too close to rank with confidence."]}, "run_times": {"this_property": ["HSE06 single point with band energies, 2 runs (8 atoms, 96 k-points, bands at 12 k-points, spin-polarised): 9.1 to 18 min each on 16 vCPUs (Intel Xeon).", "PBEsol+U single point, 4 runs (8 atoms, 18 k-points, spin-polarised): 7 to 37 s each on 4 vCPUs (Intel Xeon), summing to 74 s.", "PBEsol+U search for the lowest filling of the orbitals (8 atoms, 18 k-points, spin-polarised, light settings): 2.3 min on 4 vCPUs (Intel Xeon).", "Together these used 7.3 vCPU-hours."]}}